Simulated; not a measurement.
{"formula": "Rh2SeSBr2", "space_group": "Cm", "property": "electric field gradients and quadrupole couplings", "method": {"name": "r²SCAN+rVV10", "program": "dft", "known_error": "In our tests on 74 crystals, 83 quadrupole couplings of various elements lay typically 10% from the measured ones, and within 25% four times in five, though small ones can be far off."}, "notes": ["The gradients are for atoms at rest. Vzz is the tensor's principal value of largest size. A coupling is the size of eQVzz/h, for the isotope's tabulated quadrupole moment Q (Stone, IAEA, INDC(NDS)-0833, 2021). A site's number counts its element's sites in the structure's order."], "caution": "The crystal's structure or ground state is in some doubt; see the notes after the results.", "structure": {"cell": {"a": 13.185, "b": 3.501, "c": 6.441, "beta": 117.88}, "sites": [["Rh", "2a", 0, 0, 0], ["Rh", "2a", 0.4958, 0, 0.4671], ["Se", "2a", 0.6101, 0, 0.2648], ["S", "2a", 0.901, 0, 0.2152], ["Br", "2a", 0.1234, 0, 0.7836], ["Br", "2a", 0.3686, 0, 0.682]], "relaxed_in": "r²SCAN+rVV10", "starting_structure": "a calculated one from the Open Quantum Materials Database"}, "values": {"sites": {"Rh1": {"Vzz_1e21_V_per_m2": -2.94, "asymmetry": 0.62}, "Rh2": {"Vzz_1e21_V_per_m2": 3.11, "asymmetry": 0.76}, "Se": {"Vzz_1e21_V_per_m2": -10.0, "asymmetry": 0.66}, "S": {"Vzz_1e21_V_per_m2": -6.52, "asymmetry": 0.47, "isotope": "33S", "quadrupole_coupling_size_MHz": 10.9, "highest_NQR_line_MHz": 5.67}, "Br1": {"Vzz_1e21_V_per_m2": 11.8, "asymmetry": 0.54, "Vzz_axis": "at 53° to its shortest bond (to Rh)", "isotope": "79Br", "quadrupole_coupling_size_MHz": 88.3, "highest_NQR_line_MHz": 46.2}, "Br2": {"Vzz_1e21_V_per_m2": 11.6, "asymmetry": 0.74, "Vzz_axis": "at 57° to its shortest bond (to Rh)", "isotope": "79Br", "quadrupole_coupling_size_MHz": 86.5, "highest_NQR_line_MHz": 47.1}}}, "ground_state": {"method": "r²SCAN+rVV10", "program": "dft", "energy_above_hull_meV_per_atom": 18, "magnetic_order": "none"}, "notes_on_the_results": {"notes": ["By Löwdin's projections, Br1's p orbital along the axis of Vzz holds 1.70 electrons, and the two across it 1.79 each on average; Br2's p orbital along the axis of Vzz holds 1.72 electrons, and the two across it 1.79 each on average. These counts move charge from anions to cations, so they compare only between sites with like neighbours, and to about 0.03 electron. In our tests an imbalance of under 0.2 electron followed the gradient poorly.", "The remaining notes are on the crystal's structure and ground state.", "In our tests on compounds of Rh, Ir, Pd, Pt or Au with oxygen or a halogen, so narrow a gap in r²SCAN+rVV10 was typically 45 to 65% narrower than HSE06's, which may itself be too wide."]}, "run_times": {"this_property": ["r²SCAN+rVV10 single point with electric field gradients (6 atoms, 288 k-points): 32 s on 4 vCPUs (Intel Xeon).", "r²SCAN+rVV10 single point (6 atoms, 288 k-points): 58 s on 4 vCPUs (Intel Xeon).", "Together these used 6.0 vCPU-minutes."]}}